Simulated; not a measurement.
{"formula": "C11H12O5S", "space_group": "P-1", "property": "electric field gradients and quadrupole couplings", "method": {"name": "r²SCAN+rVV10", "program": "dft", "known_error": "In our tests on 74 crystals, 83 quadrupole couplings of various elements lay typically 10% from the measured ones, and within 25% four times in five, though small ones can be far off."}, "notes": ["The gradients are for atoms at rest. Vzz is the tensor's principal value of largest size. A coupling is the size of eQVzz/h, for the isotope's tabulated quadrupole moment Q (Stone, IAEA, INDC(NDS)-0833, 2021). A site's number counts its element's sites in the structure's order.", "Our tests had no ²H. Where water or a CH₃, NH₃ or NH₄ group turns, a measured coupling is an average, and can be far smaller.", "The remaining notes are on the crystal's structure and ground state.", "In a crystal of molecules, the gap in r²SCAN+rVV10 was typically 35 to 45% narrower than by G₀W₀ in our tests."], "caution": "Some of these results are doubtful; see the notes after them.", "structure": {"cell": {"a": 5.074, "b": 10.367, "c": 10.84, "alpha": 97.56, "beta": 102.26, "gamma": 101.93}, "sites": [["C", "2i", 0.0345, 0.2025, 0.4239], ["C", "2i", 0.0449, 0.7199, 0.6816], ["C", "2i", 0.1232, 0.5051, 0.8255], ["C", "2i", 0.1292, 0.0518, 0.869], ["C", "2i", 0.1579, 0.4059, 0.8972], ["C", "2i", 0.2078, 0.883, 0.5437], ["C", "2i", 0.2121, 0.6234, 0.6452], ["C", "2i", 0.2545, 0.5199, 0.7256], ["C", "2i", 0.3284, 0.323, 0.8697], ["C", "2i", 0.4255, 0.4356, 0.6993], ["C", "2i", 0.463, 0.3366, 0.7711], ["H", "2i", -0.0083, 0.5705, 0.8467], ["H", "2i", 0.0791, 0.9317, 0.1415], ["H", "2i", 0.0514, 0.3902, 0.9724], ["H", "2i", 0.144, 0.3325, 0.296], ["H", "2i", 0.1641, 0.2697, 0.5108], ["H", "2i", 0.1588, 0.1358, 0.3927], ["H", "2i", 0.154, 0.9699, 0.9208], ["H", "2i", 0.1691, 0.786, 0.7716], ["H", "2i", 0.1825, 0.0336, 0.7771], ["H", "2i", 0.3413, 0.9501, 0.4062], ["H", "2i", 0.4041, 0.7289, 0.2488], ["H", "2i", 0.4736, 0.5527, 0.3787], ["O", "2i", 0.1746, 0.8863, 0.4206], ["O", "2i", 0.2975, 0.2315, 0.0819], ["O", "2i", 0.3124, 0.6306, 0.5526], ["O", "2i", 0.3507, 0.8228, 0.0318], ["O", "2i", 0.4146, 0.9499, 0.6264], ["S", "2i", 0.372, 0.1964, 0.9625]], "relaxed_in": "r²SCAN+rVV10", "starting_structure": "a measured one from the Crystallography Open Database"}, "values": {"sites": {"C1": {"Vzz_1e21_V_per_m2": -1.01, "asymmetry": 0.99}, "C2": {"Vzz_1e21_V_per_m2": 0.97, "asymmetry": 0.21}, "C3": {"Vzz_1e21_V_per_m2": 3.31, "asymmetry": 0.01}, "C4": {"Vzz_1e21_V_per_m2": 2.27, "asymmetry": 0.03}, "C5": {"Vzz_1e21_V_per_m2": 3.17, "asymmetry": 0.18}, "C6": {"Vzz_1e21_V_per_m2": 4.3, "asymmetry": 0.81}, "C7": {"Vzz_1e21_V_per_m2": 5.18, "asymmetry": 0.18}, "C8": {"Vzz_1e21_V_per_m2": 2.74, "asymmetry": 0.33}, "C9": {"Vzz_1e21_V_per_m2": -2.29, "asymmetry": 0.51}, "C10": {"Vzz_1e21_V_per_m2": 3.51, "asymmetry": 0.15}, "C11": {"Vzz_1e21_V_per_m2": 3.1, "asymmetry": 0.18}, "H1": {"Vzz_1e21_V_per_m2": 2.84, "asymmetry": 0.08, "isotope": "2H", "quadrupole_coupling_size_MHz": 0.196, "highest_NQR_line_MHz": 0.151}, "H2": {"Vzz_1e21_V_per_m2": 2.72, "asymmetry": 0.03, "isotope": "2H", "quadrupole_coupling_size_MHz": 0.188, "highest_NQR_line_MHz": 0.142}, "H3": {"Vzz_1e21_V_per_m2": 2.89, "asymmetry": 0.06, "isotope": "2H", "quadrupole_coupling_size_MHz": 0.2, "highest_NQR_line_MHz": 0.153}, "H4": {"Vzz_1e21_V_per_m2": 2.75, "asymmetry": 0.07, "isotope": "2H", "quadrupole_coupling_size_MHz": 0.19, "highest_NQR_line_MHz": 0.146}, "H5": {"Vzz_1e21_V_per_m2": 2.79, "asymmetry": 0.04, "isotope": "2H", "quadrupole_coupling_size_MHz": 0.192, "highest_NQR_line_MHz": 0.147}, "H6": {"Vzz_1e21_V_per_m2": 2.72, "asymmetry": 0.03, "isotope": "2H", "quadrupole_coupling_size_MHz": 0.188, "highest_NQR_line_MHz": 0.142}, "H7": {"Vzz_1e21_V_per_m2": 2.65, "asymmetry": 0.03, "isotope": "2H", "quadrupole_coupling_size_MHz": 0.183, "highest_NQR_line_MHz": 0.139}, "H8": {"Vzz_1e21_V_per_m2": 2.67, "asymmetry": 0.06, "isotope": "2H", "quadrupole_coupling_size_MHz": 0.185, "highest_NQR_line_MHz": 0.141}, "H9": {"Vzz_1e21_V_per_m2": 2.74, "asymmetry": 0.06, "isotope": "2H", "quadrupole_coupling_size_MHz": 0.189, "highest_NQR_line_MHz": 0.145}, "H10": {"Vzz_1e21_V_per_m2": 2.22, "asymmetry": 0.15, "isotope": "2H", "quadrupole_coupling_size_MHz": 0.154, "highest_NQR_line_MHz": 0.121}, "H11": {"Vzz_1e21_V_per_m2": 2.84, "asymmetry": 0.05, "isotope": "2H", "quadrupole_coupling_size_MHz": 0.196, "highest_NQR_line_MHz": 0.15}, "H12": {"Vzz_1e21_V_per_m2": 2.73, "asymmetry": 0.02, "isotope": "2H", "quadrupole_coupling_size_MHz": 0.188, "highest_NQR_line_MHz": 0.142}, "O1": {"Vzz_1e21_V_per_m2": 12.2, "asymmetry": 0.13, "Vzz_axis": "at 46° to the line to its nearest atom, an H", "isotope": "17O", "quadrupole_coupling_size_MHz": 7.55, "highest_NQR_line_MHz": 2.26}, "O2": {"Vzz_1e21_V_per_m2": 12.2, "asymmetry": 0.15, "Vzz_axis": "towards a neighbouring S", "isotope": "17O", "quadrupole_coupling_size_MHz": 7.56, "highest_NQR_line_MHz": 2.26}, "O3": {"Vzz_1e21_V_per_m2": -17.7, "asymmetry": 0.29, "Vzz_axis": "at 89° to its shortest bond (to C)", "isotope": "17O", "quadrupole_coupling_size_MHz": 10.9, "highest_NQR_line_MHz": 3.23}, "O4": {"Vzz_1e21_V_per_m2": 12.2, "asymmetry": 0.15, "Vzz_axis": "towards a neighbouring S", "isotope": "17O", "quadrupole_coupling_size_MHz": 7.54, "highest_NQR_line_MHz": 2.25}, "O5": {"Vzz_1e21_V_per_m2": -12.7, "asymmetry": 0.41, "Vzz_axis": "at 87° to its shortest bond (to C)", "isotope": "17O", "quadrupole_coupling_size_MHz": 7.86, "highest_NQR_line_MHz": 2.29}, "S": {"Vzz_1e21_V_per_m2": -1.82, "asymmetry": 0.26, "isotope": "33S", "quadrupole_coupling_size_MHz": 3.06, "highest_NQR_line_MHz": 1.55}}}, "ground_state": {"method": "r²SCAN+rVV10", "program": "dft", "energy_above_hull_meV_per_atom": 195, "magnetic_order": "none"}, "notes_on_the_results": {"notes": ["By Löwdin's projections, O2's p orbital along the axis of Vzz holds 1.45 electrons, and the two across it 1.76 each on average; O3's p orbital along the axis of Vzz holds 1.85 electrons, and the two across it 1.44 each on average; O5's p orbital along the axis of Vzz holds 1.80 electrons, and the two across it 1.50 each on average. These counts move charge from anions to cations, so they compare only between sites with like neighbours, and to about 0.03 electron. In our tests such counts followed large changes of a gradient, but not always those of about 10%.", "Where the asymmetry is near 1, Vzz's sign and axis say little.", "The remaining notes are on the crystal's structure and ground state.", "Its volume ends 5% smaller than in the measured structure from which it began. The calculation leaves out thermal and zero-point expansion."]}, "run_times": {"this_property": ["r²SCAN+rVV10 single point with electric field gradients (58 atoms, 84 k-points): 26 s on 16 vCPUs (Intel Xeon).", "r²SCAN+rVV10 single point (58 atoms, 84 k-points): 42 s on 16 vCPUs (Intel Xeon).", "Together these used 18 vCPU-minutes."]}}